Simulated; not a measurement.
{"about": "The threshold displacement energy is the least kinetic energy that one atom of a crystal has to be given for a defect to be left behind. It decides which ions and electrons damage the crystal in plasma etching, ion implantation and electron microscopy, and it depends strongly on the direction of the kick.", "case": "Mo, bonded to 6 S, in MoS2 (2H structure), kicked in one direction (about 3° off [1 0 −1 0], 65° from pointing at a bonded neighbour)", "series": ["Displacing Mo, bonded to 6 S, in MoS2 (2H structure), as the kick's direction (indexed in hexagonal axes) changes", "Displacing an atom A, bonded to 6 X, in crystals AX2 of the 2H structure, with the kick's direction fixed (about 3° off [1 0 −1 0], 65° from pointing at a bonded neighbour), as the crystal changes"], "method": "Born–Oppenheimer molecular dynamics in r²SCAN, in VASP (plane waves to 300 eV, the PAW files Mo_pv, S, the Γ point alone, no spin, and Gaussian smearing of 0.1 eV), in a cell of 150 atoms at the lattice constants of r²SCAN+rVV10. One atom of the relaxed crystal is given the kick, and our own velocity Verlet integrator moves the atoms on VASP's forces. Friction on the half of the atoms that lie farthest from the kick stands in for the rest of the crystal. A trajectory ends once every atom is back on a site of its own element, though not necessarily its first one, or once the damage has stopped changing. What is left is then relaxed, and counts as damage if an atom is still out of place and the cell lies over 0.5 eV above the perfect one. The kick is raised in strides of 20%, or more while no atom gets far, and the first stride that leaves damage is halved. Where an atom first went over 1.8 bonds and came back, at under two thirds of the threshold, the kicks 9.5% on either side are tried too. In this direction the damage was watched three times as long as in others, since that of one kick had healed, or seemed to change, after the usual time. This is the bulk crystal, in which the next layer stops an atom that would leave a monolayer.", "limits": "The nuclei are classical and start at rest, with no thermal or zero-point motion, which would blur the threshold. The electrons stay in their lowest state without spin, so excited states and doping play no part. The cell as a whole is neutral, though a vacancy and an interstitial in it can take opposite charges. Damage counts as lasting if it's still there at the end, however small the barrier to its healing, so much of it may not survive at room temperature. A stronger kick doesn't always leave more damage, and a narrow window of damage can be missed between the kicks that were tried, or below them.", "tests_of_the_method": "The cell's size, the friction and the rules for ending a trajectory were tested without DFT, on 180 thresholds in eight classical models of Si, diamond, SiC, GaN, CdTe, quartz and MgO, against longer runs in cells of about 4,000 atoms with no friction, and with the damage relaxed in both. Of the thresholds for any damage, 60% were the same and 86% within 20%, but 8% differed by over a factor of 1.5, and those for a vacancy and an interstitial did about as well. In the same models a search in steps of 9.5% found a lower window of damage in a tenth of the cases, a median 30% lower. The PAW files' errors at short range are from two free atoms' energy in r²SCAN, in VASP at 400 eV, less that with all electrons, in PySCF. Of 24 relaxed vacancy–interstitial pairs that were drawn at random (in Al2O3, AlN, GaAs, Ge, MgO, Si3N4, SiC, SiGe, SiO2), and run for 0.5 ps at about 250 K, 24 lasted. ", "lab_check": "In crystals of this sort these thresholds haven't been checked against measurements. In oxides, the same method's least thresholds for O came out 60% and 72% under two measured ones.", "crystal_in_r²SCAN": {"name": "MoS2 (2H structure)", "axes_in_which_directions_are_indexed_Å": {"a": [3.173, 0.0, 0.0], "b": [-1.587, 2.748, 0.0], "c": [0.0, 0.0, 12.435]}, "volume_per_atom_Å³": 18.07, "masses_Da": {"Mo": 95.95, "S": 32.06}, "shortest_distance_between_the_supercell's_images_Å": 15.0, "the_struck_atom's_bonds_Å": {"S": [2.4, 2.4, 2.4, 2.4, 2.4, 2.4]}, "note": "The cell, and so its axes and volume, are r²SCAN+rVV10's.", "the_struck_atom's_Bader_charge": 1.22, "mean_Bader_charges": {"Mo": 1.22, "S": -0.61}}, "direction": {"name": "about 3° off [1 0 −1 0], 65° from pointing at a bonded neighbour", "unit_vector": [0.889, 0.457, 0.018], "atoms_near_its_line": [{"element": "S", "ahead_Å": 0.81, "aside_Å": 2.26}, {"element": "S", "ahead_Å": 0.86, "aside_Å": 2.24}, {"element": "S", "ahead_Å": 0.97, "aside_Å": 2.2}, {"element": "S", "ahead_Å": 1.02, "aside_Å": 2.17}, {"element": "Mo", "ahead_Å": 2.67, "aside_Å": 1.72}, {"element": "Mo", "ahead_Å": 2.82, "aside_Å": 1.45}, {"element": "S", "ahead_Å": 3.63, "aside_Å": 1.63}, {"element": "S", "ahead_Å": 3.69, "aside_Å": 1.5}]}, "threshold_displacement_energy_in_r²SCAN": {"for_any_lasting_damage": {"eV": 49.1, "between_eV": [46.9, 51.4]}, "for_a_vacancy_and_an_interstitial": {"eV": 53.8, "between_eV": [51.4, 56.3]}, "about": "Each is the middle of the two kicks that it lies between. The second needs an empty site: one that is left over when as many sites as possible are each given an atom of their own, within 0.8 of their shortest bond, or 0.65 for an atom of another element that has a nearer site. The second is usually sought up to three times the first, or 153 eV. The first also counts switched bonds and swapped atoms, if they cost over 0.5 eV. Either counts damage among any of the crystal's elements, and not only the struck one."}, "kicks_tried_in_r²SCAN": [{"kick_eV": 6.91, "outcome": "no damage: the crystal healed", "farthest_move_of_the_struck_atom_Å": 0.89, "most_kinetic_energy_of_another_atom_eV": 0.3, "fs": 50, "steps": 13, "drift_in_energy_as_percent_of_the_kick": 0.2}, {"kick_eV": 11.9, "outcome": "no damage: the crystal healed", "farthest_move_of_the_struck_atom_Å": 1.68, "most_kinetic_energy_of_another_atom_eV": 1.9, "fs": 235, "steps": 54, "drift_in_energy_as_percent_of_the_kick": -0.4}, {"kick_eV": 14.3, "outcome": "no damage: the crystal healed", "farthest_move_of_the_struck_atom_Å": 1.77, "most_kinetic_energy_of_another_atom_eV": 2.0, "fs": 233, "steps": 56, "drift_in_energy_as_percent_of_the_kick": -0.3}, {"kick_eV": 17.2, "outcome": "no damage: the crystal healed", "farthest_move_of_the_struck_atom_Å": 1.89, "most_kinetic_energy_of_another_atom_eV": 2.8, "fs": 228, "steps": 58, "drift_in_energy_as_percent_of_the_kick": -0.2}, {"kick_eV": 20.6, "outcome": "no damage: the crystal healed", "farthest_move_of_the_struck_atom_Å": 2.02, "most_kinetic_energy_of_another_atom_eV": 3.7, "fs": 222, "steps": 60, "drift_in_energy_as_percent_of_the_kick": -0.3}, {"kick_eV": 24.8, "outcome": "no damage: the crystal healed", "farthest_move_of_the_struck_atom_Å": 2.19, "most_kinetic_energy_of_another_atom_eV": 4.8, "fs": 222, "steps": 64, "drift_in_energy_as_percent_of_the_kick": -0.2}, {"kick_eV": 29.7, "outcome": "no damage: the crystal healed", "farthest_move_of_the_struck_atom_Å": 2.68, "most_kinetic_energy_of_another_atom_eV": 5.9, "fs": 284, "steps": 74, "drift_in_energy_as_percent_of_the_kick": -0.3}, {"kick_eV": 35.7, "outcome": "no damage: the crystal healed", "farthest_move_of_the_struck_atom_Å": 2.95, "most_kinetic_energy_of_another_atom_eV": 6.8, "fs": 478, "steps": 130, "drift_in_energy_as_percent_of_the_kick": -0.5}, {"kick_eV": 42.8, "outcome": "no damage: the crystal healed", "farthest_move_of_the_struck_atom_Å": 3.61, "most_kinetic_energy_of_another_atom_eV": 7.1, "fs": 648, "steps": 168, "drift_in_energy_as_percent_of_the_kick": -0.3}, {"kick_eV": 46.9, "outcome": "no damage: the crystal healed", "farthest_move_of_the_struck_atom_Å": 3.8, "most_kinetic_energy_of_another_atom_eV": 7.3, "fs": 381, "steps": 118, "drift_in_energy_as_percent_of_the_kick": -0.3}, {"kick_eV": 51.4, "outcome": "damage with no empty site (atoms between sites or sharing one: 1 S; atoms on another element's site: 1 Mo)", "farthest_move_of_the_struck_atom_Å": 4.94, "most_kinetic_energy_of_another_atom_eV": 7.6, "stored_energy_eV": 9.2, "fs": 3081, "steps": 651, "drift_in_energy_as_percent_of_the_kick": -1.9}, {"kick_eV": 56.3, "outcome": "damage (empty sites: 1 Mo; atoms between sites or sharing one: 1 Mo)", "farthest_move_of_the_struck_atom_Å": 5.84, "most_kinetic_energy_of_another_atom_eV": 7.9, "stored_energy_eV": 8.68, "fs": 2956, "steps": 633, "drift_in_energy_as_percent_of_the_kick": -1.3}, {"kick_eV": 61.6, "outcome": "damage (empty sites: 1 Mo; atoms between sites or sharing one: 1 Mo)", "farthest_move_of_the_struck_atom_Å": 5.94, "most_kinetic_energy_of_another_atom_eV": 8.4, "stored_energy_eV": 9.93, "fs": 1996, "steps": 461, "drift_in_energy_as_percent_of_the_kick": -0.9}], "course_of_the_weakest_damaging_kick_in_r²SCAN": {"kick_eV": 51.4, "columns": ["fs", "the struck atom's distance from its site, Å", "its kinetic energy, eV", "the cell's potential energy, eV"], "rows": [[6.73, 0.67, 46.69, 4.66], [9.07, 0.9, 44.13, 7.09], [13.93, 1.34, 39.89, 10.73], [20.56, 1.9, 28.7, 18.89], [30.67, 2.55, 15.35, 22.31], [46.7, 3.29, 7.27, 23.01], [69.03, 3.87, 0.88, 36.08], [103.77, 4.01, 0.04, 41.17], [150.85, 3.9, 0.83, 36.6], [228.98, 3.12, 4.39, 31.55], [340.24, 3.71, 0.19, 30.71], [509.25, 3.19, 0.29, 24.72], [763.47, 4.74, 0.46, 21.81], [1144.77, 4.03, 0.13, 18.66], [1716.29, 3.82, 0.24, 14.68], [2576.23, 3.46, 0.07, 11.37]], "highest_potential_energy": {"eV": 41.3, "as_percent_of_the_kick": 80, "fs": 98.5, "the_struck_atom's_distance_from_its_site_Å": 4.0}, "most_kinetic_energy_of_another_atom": {"element": "Mo", "eV": 7.57, "fs": 37.1}, "closest_approaches_Å": {"Mo–Mo": 1.81, "Mo–S": 1.85, "S–S": 1.74}, "error_of_the_PAW_files_for_two_free_atoms_that_close_as_percent_of_the_kick": {"Mo–Mo": -0.2, "Mo–S": -0.1, "S–S": -0.3}}, "what_it_leaves_in_r²SCAN": {"kick_eV": 51.4, "the_struck_atom_ends": "on a site of S, 3.2 Å from its start", "empty_sites": [], "atoms_out_of_place": 2, "those_atoms": [{"atom": "the struck Mo (number 0)", "moved_Å": 3.21, "nearest_site": "S", "from_that_site_Å": 0.93, "neighbours_Å": [["S", 2.18], ["S", 2.52], ["S", 2.53], ["Mo", 2.54], ["S", 2.74], ["Mo", 2.9], ["S", 3.07]]}, {"atom": "another S (number 3)", "moved_Å": 1.41, "nearest_site": "Mo", "from_that_site_Å": 1.27, "neighbours_Å": [["Mo", 2.18], ["S", 2.3], ["S", 2.33], ["Mo", 3.06], ["Mo", 3.18]]}], "atoms_that_took_a_like_atom's_site": 0, "stored_energy_eV": 9.2, "stored_as_percent_of_the_kick": 18}, "what_the_weakest_kick_that_empties_a_site_leaves_in_r²SCAN": {"kick_eV": 56.3, "the_struck_atom_ends": "between sites, 3.1 Å from its start", "empty_sites": [{"element": "Mo", "from_the_struck_atom's_site_Å": 0.0}], "atoms_out_of_place": 1, "those_atoms": [{"atom": "the struck Mo (number 0)", "moved_Å": 3.09, "nearest_site": "S", "from_that_site_Å": 1.89, "from_the_nearest_empty_site_or_its_periodic_image_Å": 3.09, "neighbours_Å": [["S", 2.14], ["S", 2.26], ["S", 2.35], ["S", 2.55], ["S", 2.67], ["S", 2.97], ["Mo", 3.14], ["Mo", 3.28]]}], "atoms_that_took_a_like_atom's_site": 0, "stored_energy_eV": 8.68, "stored_as_percent_of_the_kick": 15}, "energies_by_method": {"about": "Single points in VASP, without spin, on the r²SCAN structures from the kick of 51.4 eV, each less the perfect cell's energy in the same method. They show how far the methods agree on the energies behind the threshold, and aren't thresholds themselves.", "potential_energy_of_its_highest_frame": {"r²SCAN": {"eV": 41.3}, "PBEsol": {"eV": 38.4, "percent_over_r²SCAN": -7.0}, "RPBE": {"eV": 39.25, "percent_over_r²SCAN": -5.0}, "HSE06": {"eV": 42.94, "percent_over_r²SCAN": 4.0}, "with_other_settings": {"r²SCAN on four k-points": {"eV": 41.48, "percent_over_r²SCAN": 0.4}}, "the_methods_agree_on_its_sign": true}, "energy_stored_in_the_relaxed_damage": {"r²SCAN": {"eV": 9.2}, "PBEsol": {"eV": 8.83, "percent_over_r²SCAN": -4.0}, "RPBE": {"eV": 8.86, "percent_over_r²SCAN": -3.6}, "HSE06": {"eV": 9.85, "percent_over_r²SCAN": 7.1}, "with_other_settings": {"r²SCAN on four k-points": {"eV": 9.23, "percent_over_r²SCAN": 0.3}}, "the_methods_agree_on_its_sign": true}, "spin": "In r²SCAN, from parallel moments on the atoms around the damage, spin lowers its energy by 0.03 eV (0%), with a net moment of 0.0 μB."}, "projectiles_from_r²SCAN's_threshold_for_any_damage": {"about": "The least energy with which each could hand a free atom of this element 49.1 eV, in one head-on collision. These aren't a real ion's thresholds: it loses energy on its way in and pushes on several atoms at once, but in a compound can hand on more by way of another element's atom.", "ions_eV": {"H": 1190.0, "He": 319.0, "B": 135.0, "F": 89.0, "Ar": 59.1, "As": 49.9, "Xe": 50.3}, "electron_keV": 1060.0}, "doubts": ["Some of these results are doubtful; see the notes after them."], "structures": {"about": "Lengths are in Å, positions are Cartesian, and atoms are counted from 0.", "primitive_cell": {"symbols": ["Mo", "Mo", "S", "S", "S", "S"], "cell": [[3.1732, 0.0, 0.0], [-1.5866, 2.7481, 0.0], [0.0, 0.0, 12.4355]], "positions": [[0.0, 1.832, 3.1089], [1.5866, 0.916, 9.3266], [0.0, 1.832, 7.7709], [1.5866, 0.916, 4.6646], [1.5866, 0.916, 1.5531], [0.0, 1.832, 10.8823]]}, "struck_atom_of_the_primitive_cell": 0, "supercell_in_primitive_vectors": [[3, 2, -1], [2, 3, 1], [5, 0, 0]], "struck_atom_of_the_supercell": {"number": 0, "starts_at": [0.0, 1.832, 3.109]}, "supercell_after_the_kick_of_51.4_eV": {"symbols": ["Mo", "Mo", "S", "S", "S", "S", "Mo", "Mo", "S", "S", "S", "S", "Mo", "Mo", "S", "S", "S", "S", "Mo", "Mo", "S", "S", "S", "S", "Mo", "Mo", "S", "S", "S", "S", "Mo", "Mo", "S", "S", "S", "S", "Mo", "Mo", "S", "S", "S", "S", "Mo", "Mo", "S", "S", "S", "S", "Mo", "Mo", "S", "S", "S", "S", "Mo", "Mo", "S", "S", "S", "S", "Mo", "Mo", "S", "S", "S", "S", "Mo", "Mo", "S", "S", "S", "S", "Mo", "Mo", "S", "S", "S", "S", "Mo", "Mo", "S", "S", "S", "S", "Mo", "Mo", "S", "S", "S", "S", "Mo", "Mo", "S", "S", "S", "S", "Mo", "Mo", "S", "S", "S", "S", "Mo", "Mo", "S", "S", "S", "S", "Mo", "Mo", "S", "S", "S", "S", "Mo", "Mo", "S", "S", "S", "S", "Mo", "Mo", "S", "S", "S", "S", "Mo", "Mo", "S", "S", "S", "S", "Mo", "Mo", "S", "S", "S", "S", "Mo", "Mo", "S", "S", "S", "S", "Mo", "Mo", "S", "S", "S", "S"], "cell": [[6.3464, 5.4961, -12.4355], [1.5866, 8.2442, 12.4355], [15.8659, 0.0, 0.0]], "positions": [[2.36, 1.1, 5.16], [1.56, 0.91, 9.31], [-0.03, 1.84, 7.78], [0.44, 1.64, 4.29], [1.78, 0.86, 1.42], [-0.01, 1.83, 10.88], [3.29, 1.74, 2.87], [4.75, 0.9, 9.27], [3.11, 1.8, 7.7], [4.81, 0.85, 4.6], [4.95, 0.85, 1.47], [3.17, 1.83, 10.82], [1.54, 4.69, 3.09], [3.16, 3.66, 9.27], [1.56, 4.59, 7.75], [3.02, 3.48, 4.6], [3.13, 3.71, 1.52], [1.59, 4.57, 10.86], [6.41, 1.84, 3.09], [7.92, 0.91, 9.31], [6.35, 1.82, 7.74], [7.97, 0.91, 4.66], [8.01, 0.92, 1.55], [6.32, 1.82, 10.84], [4.76, 4.53, 3.11], [6.33, 3.66, 9.29], [4.75, 4.58, 7.73], [6.36, 3.65, 4.67], [6.37, 3.68, 1.56], [4.74, 4.56, 10.84], [3.21, 7.35, 3.12], [4.75, 6.41, 9.3], [3.16, 7.33, 7.76], [4.77, 6.37, 4.66], [4.79, 6.4, 1.58], [3.17, 7.32, 10.87], [9.56, 1.84, 3.12], [11.1, 0.91, 9.33], [9.52, 1.83, 7.77], [11.12, 0.91, 4.69], [11.17, 0.92, 1.59], [9.5, 1.83, 10.88], [7.95, 4.58, 3.12], [9.51, 3.66, 9.32], [7.93, 4.58, 7.76], [9.54, 3.67, 4.67], [9.55, 3.67, 1.57], [7.91, 4.57, 10.86], [6.37, 7.33, 3.13], [7.92, 6.41, 9.31], [6.34, 7.33, 7.76], [7.96, 6.42, 4.68], [7.96, 6.42, 1.58], [6.33, 7.32, 10.86], [4.79, 10.08, 3.13], [6.34, 9.16, 9.31], [4.75, 10.08, 7.77], [6.39, 9.18, 4.68], [6.39, 9.18, 1.59], [4.76, 10.07, 10.88], [12.73, 1.84, 3.16], [14.26, 0.91, 9.33], [12.68, 1.83, 7.79], [14.2, 0.87, 4.82], [14.41, 0.95, 1.77], [12.68, 1.83, 10.89], [11.13, 4.59, 3.12], [12.68, 3.66, 9.34], [11.1, 4.58, 7.78], [12.71, 3.69, 4.68], [12.74, 3.66, 1.59], [11.09, 4.58, 10.88], [9.54, 7.34, 3.12], [11.1, 6.41, 9.33], [9.52, 7.32, 7.77], [11.13, 6.43, 4.67], [11.13, 6.42, 1.57], [9.51, 7.33, 10.87], [7.98, 10.12, 3.14], [9.51, 9.16, 9.31], [7.92, 10.07, 7.76], [9.55, 9.18, 4.68], [9.54, 9.18, 1.58], [7.93, 10.08, 10.86], [6.33, 12.84, 3.16], [7.92, 11.91, 9.31], [6.33, 12.82, 7.77], [8.04, 12.01, 4.65], [7.99, 11.99, 1.61], [6.34, 12.81, 10.88], [14.28, 4.63, 3.14], [15.85, 3.67, 9.33], [14.26, 4.58, 7.78], [15.86, 3.88, 4.77], [15.91, 3.65, 1.7], [14.28, 4.58, 10.89], [12.72, 7.36, 3.12], [14.27, 6.41, 9.34], [12.69, 7.32, 7.78], [14.3, 6.47, 4.67], [14.3, 6.44, 1.56], [12.68, 7.33, 10.88], [11.15, 10.09, 3.12], [12.69, 9.16, 9.32], [11.1, 10.07, 7.76], [12.73, 9.18, 4.67], [12.72, 9.17, 1.56], [11.1, 10.09, 10.87], [9.69, 12.9, 3.09], [11.1, 11.91, 9.3], [9.51, 12.83, 7.74], [11.2, 11.95, 4.67], [11.17, 11.87, 1.54], [9.51, 12.82, 10.86], [15.9, 7.37, 3.11], [17.45, 6.41, 9.32], [15.85, 7.33, 7.77], [17.48, 6.48, 4.67], [17.48, 6.49, 1.54], [15.87, 7.33, 10.88], [14.33, 10.08, 3.1], [15.86, 9.16, 9.33], [14.28, 10.06, 7.77], [15.9, 9.18, 4.67], [15.91, 9.18, 1.54], [14.28, 10.08, 10.88], [12.78, 12.77, 3.05], [14.28, 11.9, 9.31], [12.7, 12.8, 7.74], [14.34, 11.9, 4.64], [14.38, 11.87, 1.52], [12.68, 12.83, 10.85], [17.49, 10.09, 3.11], [19.03, 9.16, 9.32], [17.45, 10.07, 7.77], [19.07, 9.17, 4.67], [19.09, 9.17, 1.57], [17.45, 10.07, 10.88], [15.92, 12.82, 3.1], [17.45, 11.9, 9.33], [15.87, 12.81, 7.76], [17.48, 11.91, 4.67], [17.51, 11.91, 1.55], [15.86, 12.82, 10.87], [19.07, 12.82, 3.13], [20.62, 11.9, 9.33], [19.03, 12.82, 7.78], [20.63, 11.89, 4.7], [20.66, 11.91, 1.58], [19.03, 12.82, 10.89]]}}, "notes_on_the_results": {"doubts": ["At 51.4 eV a site of Mo is filled only by an atom of S that is 0.53 bonds from it, and could also be called empty, so the threshold for a vacancy may rest on our rule for an empty site."]}, "run_times": ["r²SCAN+rVV10 relaxation of the crystal's own cell in VASP (6 atoms): 153 s on 16 vCPUs (AMD EPYC).", "r²SCAN relaxation in VASP (150 atoms): 508 s on 32 vCPUs (AMD EPYC).", "a leg of a r²SCAN trajectory in VASP, 38 runs (150 atoms): 455 to 4,064 s each on 32 vCPUs (AMD EPYC, Intel Xeon).", "r²SCAN relaxation after a trajectory, in VASP, 3 runs (150 atoms): 465 to 1,126 s each on 32 vCPUs (AMD EPYC, Intel Xeon).", "single points in VASP (r²SCAN, PBEsol, RPBE), 3 runs (150 atoms): 395 to 487 s each on 32 vCPUs (AMD EPYC, Intel Xeon).", "single point in VASP (r²SCAN), 4 runs (150 atoms): 353 to 910 s each on 32 vCPUs (AMD EPYC, Intel Xeon).", "single points in VASP (r²SCAN, HSE06), 3 runs (150 atoms): 2,572 to 4,109 s each on 32 vCPUs (AMD EPYC, Intel Xeon).", "r²SCAN single point in VASP, with Bader's charges by critic2 (150 atoms): 210 s on 32 vCPUs (AMD EPYC)."]}